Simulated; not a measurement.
{"formula": "Ti3WB4", "space_group": "Pm", "property": "surface energy and work function", "of": {"face": "(1 0 0)", "terminations": ["TiB, with Ti at 1.21 Å beneath it as cut", "B, with Ti at 0.11 Å and W at 1.26 Å beneath it as cut"]}, "method": {"name": "r²SCAN on a slab", "program": "dft", "known_error": "In our r²SCAN tests, work functions were 0.2 eV too low on average and up to 0.7 (37 faces of 16 crystals), and five elements' mean surface energies within 21% of measurement; compounds' are untested."}, "notes": ["The surface stress is rough: in our test on one face of a metal, it went from 0.8 to 1.9 N/m with the mesh and the thickness.", "The cut breaks 27.3 Ti–B (2.33 to 2.53 Å), 21.8 Ti–Ti (2.83 to 2.90 Å), 10.9 B–B (1.82 Å), 10.9 Ti–W (2.86 Å) and 5.5 W–B (2.35 Å) bonds per nm², for the two new faces together.", "The slab's two sides differ, so its energy and stress are their means, and any pair of numbers is in the order of the terminations.", "The slab is bare and stoichiometric. A learned potential (PET-OMat) chose its cut and starting positions, from which r²SCAN relaxed it, with its middle held. A reconstruction may have been missed, and no other thickness was tried.", "The values leave out spin–orbit coupling."], "structure": {"cell": {"a": 4.536, "b": 3.045, "c": 6.019, "beta": 90.39}, "sites": [["Ti", "1a", 0, 0, 0], ["Ti", "1a", 0.26, 0, 0.4964], ["Ti", "1b", 0.5042, 0.5, 0.849], ["W", "1b", 0.7563, 0.5, 0.3516], ["B", "1a", 0.479, 0, 0.1434], ["B", "1a", 0.7754, 0, 0.6415], ["B", "1b", 0.2756, 0.5, 0.204], ["B", "1b", 0.9809, 0.5, 0.7019]], "relaxed_in": "r²SCAN", "starting_structure": "a guess, made by putting other elements into another crystal's structure, and relaxing or resizing it with learned potentials", "slab": {"atoms": 24, "thickness_A": 13.6, "surface_cell": {"a": 3.05, "b": 6.02, "gamma": 90.0}}}, "values": {"mean_surface_energy_J_per_m2": 3.24, "work_function_eV": [3.54, 3.45], "mean_tensile_surface_stress_averaged_over_directions_N_per_m": 1.3, "outer_atoms_move_out_from_slab_middle_A": [{"B": -0.26, "Ti": -0.03}, {"B": -0.3}]}, "ground_state": {"method": "r²SCAN", "program": "dft", "energy_above_hull_meV_per_atom": 0, "magnetic_order": "none"}, "notes_on_the_results": {"notes": ["Another cut of this face gives 3.58 J/m², as the mean of its two sides."]}, "run_times": {"this_property": ["The learned potential PET-OMat, first guess at the structure, which DFT may not use (8 atoms): 10 s on 4 vCPUs (AMD EPYC).", "The learned potential PET-OMat, screening and relaxations of candidate slabs, 3 runs (at most 112 atoms): from 44 s (1 face) to 2.4 min (15 faces) on 16 vCPUs (Intel Xeon), summing to 3.9 min.", "r²SCAN relaxation in a fixed cell, 5 runs (cell with vacuum): from 20 s (24 atoms, 72 k-points, 5 steps) to 2.0 min (48 atoms, 48 k-points, 7 steps) on 16 vCPUs, summing to 4.9 min.", "r²SCAN single point, 9 runs: from 10 s (8 atoms, 2,430 k-points) to 59 s (48 atoms, 108 k-points, cell with vacuum) on 16 vCPUs, summing to 4.6 min.", "Together these used 3.6 vCPU-hours.", "These runs were for 5 cuts of its faces together."]}}